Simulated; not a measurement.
{"formula": "InSnTe2", "space_group": "R-3m", "property": "Bader charges", "method": {"name": "r²SCAN+rVV10, with Bader's analysis of the density", "program": "our DFT code", "known_error": "In our tests on over 100 crystals, our DFT code's and VASP's mean charges of an element differed by 0.01 e in the median, and by about 0.3 e at most, in perchlorates, where our DFT code's match a calculation with all the electrons."}, "notes": ["A Bader charge is not an oxidation state: in a salt it's usually smaller, and in an alloy it also counts how the atoms share the space.", "Our own script averages the atoms' charges, and gives any maximum of the density on a bond between two like atoms of a non-metal or metalloid to those atoms.", "Electrons between the atoms, as in an electride, count as an atom's unless the density has a maximum there.", "The values leave out spin–orbit coupling."], "structure": {"cell": {"a": 4.411, "c": 21.816}, "sites": [["In", "3a", 0, 0, 0], ["Sn", "3b", 0, 0, 0.5], ["Te", "6c", 0, 0, 0.251]], "relaxed_in": "r²SCAN+rVV10", "starting_structure": "a calculated one from the Materials Project"}, "values": {"mean_charges_e": {"In": 0.67, "Sn": 0.67, "Te": -0.67}, "mean_basin_volumes_Å3": {"In": 23.4, "Sn": 25.4, "Te": 36.9}}, "ground_state": {"method": "r²SCAN+rVV10", "program": "our DFT code", "energy_above_hull_meV_per_atom": 40, "magnetic_order": "none"}, "run_times": {"this_property": ["Our DFT code, r²SCAN+rVV10 single point with Bader charges (4 atoms, 1,728 k-points): 19 s on 4 vCPUs (AMD EPYC)."]}}